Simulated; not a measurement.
{"formula": "C18H28MnN6O2S2", "space_group": "P-1", "property": "effective masses", "method": {"name": "r²SCAN+rVV10 without spin–orbit coupling or phonons, as the bare bands' conductivity masses, averaged over each edge's carriers at 300 K", "program": "The DFT code and BoltzTraP2 26.3.1"}, "notes": ["A carrier's mass is the harmonic mean over directions.", "The distance to the next band is the least at one k-point, among the states within 0.1 eV of the edge.", "A density-of-states mass is that of one band with both spins which would hold as many carriers.", "The moments are held in their order, which a real crystal may have lost at 300 K. Another order, even of nearly the same energy, can halve or double a heavy mass.", "Values are capped at 50 mₑ. A heavier mass is only rough, and the interpolation's noise can make it far too light.", "Coordinates of k are in the reciprocal axes of the conventional cell.", "The remaining notes are on the crystal's structure and ground state.", "Without a U, the gap in r²SCAN+rVV10 of a compound with moments on an open d shell can be several times too narrow.", "r²SCAN+rVV10 can choose the wrong magnetic order, or give one to a crystal that really has none."], "caution": "Some of these results are doubtful; see the notes after them.", "values": {"electron_mass_mₑ": 5.3, "electron_masses_by_direction_mₑ": {"at 16° from the normal to the ac plane": 2.7, "at 15° from c": 6.0, "at 9° from the normal to the bc plane": 29}, "electron_density_of_states_mass_mₑ": 4.2, "effective_density_of_conduction_states_at_300_K_per_cm3": 2.2e+20, "conduction_bottom_at": "zone-boundary point k = (0.5, 0.5, 0.5)", "distance_to_the_next_conduction_band_of_its_spin_eV": 0.21, "distance_to_the_conduction_bottom_of_the_other_spin_eV": 0.25, "hole_mass_mₑ": "over 50", "hole_masses_by_direction_mₑ": {"at 3° from c": "over 50", "at 17° from a": "over 50", "at 15° from the normal to the ac plane": "over 50"}, "hole_density_of_states_mass_mₑ": 12, "effective_density_of_valence_states_at_300_K_per_cm3": 1e+21, "valence_top_at": "zone-boundary point k = (0, 0.5, 0.5)", "distance_to_the_next_valence_band_of_its_spin_eV": 0.74, "distance_to_the_valence_top_of_the_other_spin_eV": 1.19}, "structure": {"cell": {"a": 6.968, "b": 8.24, "c": 10.097, "alpha": 75.68, "beta": 84.12, "gamma": 77.88}, "sites": [["N", "2i", 0.0862, 0.2135, 0.8402], ["N", "2i", 0.1334, 0.0751, 0.1519], ["N", "2i", 0.2279, 0.63, 0.5422], ["H", "2i", -0.0031, 0.3803, 0.9659], ["H", "2i", 0.0059, 0.8437, 0.5587], ["H", "2i", 0.0694, 0.6335, 0.7984], ["H", "2i", 0.1812, 0.0724, 0.695], ["H", "2i", 0.18, 0.5748, 0.3555], ["H", "2i", 0.2391, 0.8881, 0.4859], ["H", "2i", 0.274, 0.3048, 0.5164], ["H", "2i", 0.2063, 0.8065, 0.6637], ["H", "2i", 0.3238, 0.7323, 0.3439], ["H", "2i", 0.3516, 0.6343, 0.1313], ["H", "2i", 0.3584, 0.8507, 0.8697], ["H", "2i", 0.4256, 0.5137, 0.4048], ["H", "2i", 0.4797, 0.807, 0.1044], ["H", "2i", 0.4528, 0.3487, 0.9957], ["Mn", "1a", 0, 0, 0], ["C", "2i", 0.0593, 0.3701, 0.8647], ["C", "2i", 0.1018, 0.5117, 0.7705], ["C", "2i", 0.1628, 0.1981, 0.7153], ["C", "2i", 0.1655, 0.8013, 0.5637], ["C", "2i", 0.183, 0.4953, 0.639], ["C", "2i", 0.2147, 0.33, 0.6143], ["C", "2i", 0.2507, 0.1067, 0.2128], ["C", "2i", 0.2924, 0.611, 0.4044], ["C", "2i", 0.4243, 0.7233, 0.0548], ["O", "2i", 0.2836, 0.8198, 0.9568], ["S", "2i", 0.4088, 0.15, 0.3004]], "relaxed_in": "r²SCAN+rVV10", "starting_structure": "a measured one from the Crystallography Open Database"}, "ground_state": {"method": "r²SCAN+rVV10", "program": "dft", "energy_above_hull_meV_per_atom": 181, "magnetic_order": "ferromagnetic", "kind_of_order_is_decided_in_this_method": false}, "notes_on_the_results": {"notes": ["Holes, whose edge lies at the zone-boundary point k = (0, 0.5, 0.5): 52 mₑ at 3° from c, 250 at 17° from a and 610 at 15° from the normal to the ac plane, with a harmonic mean of 120. Their density-of-states mass, that of one band with both spins which would hold as many carriers as all their valleys do, is 11.6 mₑ. At the edge's own wavevector, the next band of its spin lies 0.77 eV lower. Among the states within 0.1 eV of the edge, that vertical distance falls to about 0.74 eV. The other spin's edge lies about 1.19 eV lower.", "HSE06 puts the conduction bottom at zone-boundary point k = (0, 0.5, 0.5), so the electrons' masses may differ from these.", "The gap of these bands, 2.29 eV, is well under HSE06's, 3.96, so their edges may be other states than the real ones, or have other shapes.", "The remaining notes are on the crystal's structure and ground state.", "Its volume ends 6% smaller than in the measured structure from which it began. The calculation leaves out thermal and zero-point expansion.", "The magnetic order is undecided, since the lowest states are too close to rank with confidence."], "on_the_method": {"known_error": "We have no test on magnets or on crystals of molecules or on bands as narrow as its electrons' and holes', whose masses depend strongly on the functional, and whose real carriers often hop as small polarons."}}, "run_times": {"this_property": ["r²SCAN+rVV10 single point with band energies, 6 runs (57 atoms, 90 k-points, spin-polarised): from 41 s (bands at 1 k-point) to 3.7 min (bands at 320 k-points) on 16 vCPUs (Intel Xeon), summing to 11 min.", "BoltzTraP2, band interpolation and Boltzmann transport (57 atoms, 8 bands, 344 irreducible k-points): 5 s on 4 vCPUs (Intel Xeon).", "Together these used 2.9 vCPU-hours."]}}